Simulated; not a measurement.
{"material": "amorphous SiO₂/largely crystalline HfO₂ with an oxide layer of 75% B and 25% Sm", "family": "dipole layers between amorphous silica and largely crystalline hafnia", "design": {"dopant": "Sm", "codopant": "B", "share": 75}, "added_cations_1e14_per_cm2": {"B": 5.44, "Sm": 1.81}, "method": "Learned potentials made this structure. NEP89 quenched the two films, and PET-MAD relaxed them, and then, with every mass set to 25 u, melted the middle of the stack at 5000 K, held it at 3200 K for 4.5 ps, cooled it to 1400 K in 9 ps and then to 100 K, and relaxed it. r²SCAN in our DFT code at 500 eV (PAW, Γ point, dipole correction) then relaxed it for up to 12 steps, towards 0.12 eV/Å. Atoms tagged 0 stayed where the potentials put them, and those tagged 2 moved as one body. The undoped stacks' and crystalline oxides' values were calculated beforehand in our DFT code, with the same PAW files. A threshold shift is the vacuum step of a blank, which is the same stack with a layer of HfO₂, less this stack's. The learned potential is poor for open 4f shells, so it melted Y in place of Sm, and only the DFT relaxation tells the two apart. There Sm is trivalent, with its 4f electrons held in the core, so their levels are left out of the gap.", "check_against_measurements": "This method missed its check: for six elements, differences between mean shifts were 0.32 V off, where 0.25 was allowed and predicting no change gives 0.44. That supports a large change's direction, and not its size. The other quantities are unchecked. No measured shift was compared for B. No measured shift was compared for Sm.", "limits": "There is no silicon channel, gate metal or fixed charge, and the layer was put at the interface by hand. The potentials have no explicit long-range electrostatics. PET-MAD's energies favour large dipoles more than r²SCAN's do, so it probably exaggerates differences between layers. The slab's free faces can set its gap. The melt's height is fixed by an assumed volume for each oxide, which the added thickness mostly repeats.", "note": "This is one small glass. Its step scatters from glass to glass by 0.6 to 1.2 V, depending on the layer, so only the mean of many is a prediction. A state's shares are as our DFT code divides it among the atoms, and another division would give other shares.", "caution": "Some of these results are doubtful; see the notes after them.", "zero_of_the_shifts": "The blank only adds HfO₂ to HfO₂, which should shift nothing, yet its vacuum step lies 0.26 ± 0.05 V from that of the stack with no layer, for an unknown cause. So the zero of these shifts is unsure by about that much, and those from the blank were mostly more negative than the measured ones. This layer's mean shift is negative from the blank and positive from the stack with no layer, so the calculation doesn't show which way it moves a threshold.", "threshold_shift_of_all_cells_V": {"mean": -0.208, "standard_error": 0.078, "cells": 127, "mean_from_the_stack_with_no_layer": 0.052}, "r2SCAN": {"vacuum_step_hafnia_less_silica_eV": -0.581, "slab_gap_eV": 4.463, "highest_filled_state_shares": {"Si": 0.0, "O": 0.95, "Hf": 0.03, "Sm": 0.02, "B": 0.01}, "lowest_empty_state_shares": {"Si": 0.0, "O": 0.41, "Hf": 0.59, "Sm": 0.0, "B": 0.0}, "threshold_shift_V": -1.511, "largest_force_left_eV_per_angstrom": 0.098, "dopants": {"B": {"effective_coordination_number": 2.59, "oxygen_bond_angstrom": 1.333, "share_of_its_oxygens_on_Si": 0.0, "share_of_its_oxygens_on_Hf": 0.57}, "Sm": {"effective_coordination_number": 5.81, "oxygen_bond_angstrom": 2.377, "share_of_its_oxygens_on_Si": 0.0, "share_of_its_oxygens_on_Hf": 0.6}}, "Si_O_Si_bridges": 48, "oxygens_on_one_Si": 0, "O_O_bonds": 0}, "structure_from_the_learned_potentials": {"cell_angstrom": [10.5, 10.5, 29.0], "elements": "Si O Si Si Si O O O O Si O O Si O O O O O Si O O Si O O Si Si O Si O Si O O O O Si O O Si O Si O O O Si Si O Si Si Si O Si O O O Si O O O O O O O O Si O O O O O Si O O O Hf Hf Hf Hf Hf Hf O Hf O Hf O O O O O Hf Hf O O O O Hf O O O Hf O O O O O Hf O O O O Hf Hf Hf Hf O O O O O O O O Hf O Hf O O O Hf O O O O Hf O O O O Hf O Hf O O Hf O O Sm O O Sm O O B O O O B O O B O B B B O", "tags": "11110110001110111110001100100110001001000111100100111100011001000011011112122121111121212221122221111212121121221211221111211221112211222222122211111111111111111111", "positions_angstrom": [[9.286, 8.707, 11.849], [8.755, 10.216, 11.985], [6.586, 7.622, 11.972], [2.283, 7.278, 9.575], [8.864, 7.868, 6.453], [10.142, 2.043, 11.936], [1.624, 6.01, 10.358], [5.533, 2.681, 6.791], [7.373, 4.471, 6.151], [2.384, 2.802, 9.006], [3.056, 9.445, 12.915], [9.29, 3.94, 10.434], [5.041, 4.915, 11.81], [10.433, 10.126, 8.682], [4.443, 10.015, 10.574], [8.727, 1.231, 9.873], [9.315, 8.138, 10.314], [3.226, 1.679, 9.794], [8.045, 7.478, 9.519], [9.747, 3.645, 5.502], [7.304, 3.575, 8.595], [9.928, 2.061, 5.882], [5.953, 6.159, 12.329], [0.304, 8.803, 12.416], [4.35, 5.27, 8.911], [6.373, 3.944, 7.301], [2.335, 8.426, 10.718], [0.784, 9.171, 7.669], [3.167, 4.187, 8.791], [1.949, 5.564, 11.904], [0.845, 4.406, 12.18], [6.188, 0.344, 5.772], [8.029, 0.079, 7.617], [1.421, 7.861, 8.355], [0.126, 3.376, 11.143], [2.064, 2.247, 7.543], [4.922, 0.519, 8.124], [5.935, 2.002, 11.97], [10.311, 8.581, 6.532], [8.949, 4.845, 6.283], [3.718, 6.763, 8.99], [1.931, 6.895, 12.838], [6.424, 3.795, 15.484], [8.53, 4.506, 9.145], [4.596, 0.848, 9.664], [1.906, 10.106, 6.986], [2.13, 1.106, 6.41], [8.798, 1.238, 11.495], [5.07, 1.144, 6.624], [5.334, 5.141, 7.642], [4.51, 9.875, 12.187], [5.554, 8.71, 12.6], [5.718, 1.778, 10.376], [7.948, 5.892, 9.695], [7.746, 10.481, 6.012], [3.649, 1.097, 5.826], [9.071, 6.394, 5.778], [5.231, 4.897, 10.211], [5.439, 3.472, 12.476], [9.815, 1.931, 7.511], [0.899, 1.515, 5.411], [5.077, 0.816, 12.742], [9.45, 4.824, 7.84], [9.256, 0.728, 8.45], [8.181, 7.773, 7.938], [7.981, 8.925, 5.572], [3.447, 4.996, 12.076], [7.523, 1.933, 12.2], [8.751, 1.072, 5.294], [1.877, 8.426, 12.285], [6.718, 7.954, 10.36], [1.093, 3.022, 9.913], [3.416, 1.274, 18.353], [7.046, 9.096, 23.276], [5.434, 7.51, 18.243], [8.796, 6.512, 22.178], [5.294, 1.26, 22.175], [3.742, 4.787, 19.409], [5.294, 6.51, 22.179], [0.159, 8.606, 18.21], [8.781, 7.651, 18.214], [4.972, 7.626, 16.09], [7.074, 4.907, 19.565], [8.762, 8.978, 19.782], [1.793, 10.391, 23.646], [8.847, 6.273, 19.986], [0.049, 5.104, 21.698], [1.648, 6.278, 19.968], [0.046, 9.099, 23.277], [1.794, 6.51, 22.182], [0.042, 10.353, 21.693], [1.659, 1.022, 20.03], [1.851, 3.796, 19.335], [3.543, 10.348, 21.691], [0.046, 3.847, 23.279], [7.046, 2.374, 21.887], [1.793, 2.697, 23.703], [5.417, 6.225, 19.997], [8.728, 2.154, 18.494], [1.142, 9.0, 15.292], [10.392, 4.968, 15.843], [8.796, 7.948, 23.704], [2.043, 3.175, 16.245], [5.294, 10.389, 23.648], [7.003, 10.076, 19.569], [0.046, 7.629, 21.887], [5.32, 0.942, 19.995], [7.149, 3.521, 17.766], [8.793, 10.39, 23.652], [3.508, 10.188, 19.602], [8.796, 1.261, 22.177], [3.546, 9.097, 23.276], [0.079, 10.046, 19.649], [1.795, 7.95, 23.706], [3.333, 9.061, 17.773], [8.11, 7.797, 12.571], [7.047, 10.347, 21.692], [3.544, 7.623, 21.89], [1.892, 8.995, 19.943], [8.738, 0.971, 20.111], [4.867, 1.378, 16.316], [5.297, 2.13, 18.185], [0.045, 2.381, 21.884], [1.593, 2.127, 18.122], [10.367, 0.987, 18.188], [7.046, 7.623, 21.888], [8.792, 5.139, 23.649], [1.947, 7.601, 18.364], [8.81, 3.701, 19.807], [4.124, 5.589, 14.869], [5.295, 2.697, 23.701], [3.541, 5.096, 21.696], [0.054, 4.898, 19.596], [5.448, 3.66, 19.783], [7.043, 5.097, 21.693], [3.544, 2.374, 21.888], [5.293, 5.138, 23.651], [3.544, 3.845, 23.279], [8.797, 2.698, 23.705], [1.792, 1.262, 22.173], [7.106, 1.006, 18.118], [5.295, 7.948, 23.702], [7.045, 3.845, 23.277], [1.795, 5.14, 23.658], [8.717, 3.248, 16.04], [4.266, 3.378, 15.402], [7.072, 8.771, 17.933], [4.214, 3.802, 17.65], [3.331, 10.256, 15.776], [10.3, 3.496, 17.741], [5.215, 8.939, 19.666], [2.059, 1.985, 15.569], [3.669, 6.416, 18.236], [1.573, 6.61, 16.554], [10.276, 6.055, 17.924], [0.473, 5.904, 16.681], [9.425, 8.035, 16.093], [2.854, 1.734, 14.508], [4.528, 6.595, 15.485], [7.09, 6.261, 18.031], [0.052, 8.526, 15.712], [7.364, 3.597, 16.348], [9.83, 3.923, 16.489], [1.616, 0.92, 16.342]]}, "structure_after_r2SCAN": {"cell_angstrom": [10.5, 10.5, 29.0], "elements": "Si O Si Si Si O O O O Si O O Si O O O O O Si O O Si O O Si Si O Si O Si O O O O Si O O Si O Si O O O Si Si O Si Si Si O Si O O O Si O O O O O O O O Si O O O O O Si O O O Hf Hf Hf Hf Hf Hf O Hf O Hf O O O O O Hf Hf O O O O Hf O O O Hf O O O O O Hf O O O O Hf Hf Hf Hf O O O O O O O O Hf O Hf O O O Hf O O O O Hf O O O O Hf O Hf O O Hf O O Sm O O Sm O O B O O O B O O B O B B B O", "tags": "11110110001110111110001100100110001001000111100100111100011001000011011112122121111121212221122221111212121121221211221111211221112211222222122211111111111111111111", "positions_angstrom": [[9.301, 8.696, 11.833], [8.762, 10.203, 11.955], [6.618, 7.6, 11.952], [2.284, 7.278, 9.576], [8.864, 7.868, 6.453], [10.152, 2.033, 11.931], [1.622, 6.006, 10.347], [5.533, 2.681, 6.791], [7.373, 4.471, 6.151], [2.384, 2.802, 9.006], [3.093, 9.43, 12.895], [9.3, 3.937, 10.43], [5.059, 4.904, 11.786], [10.433, 10.126, 8.682], [4.455, 10.002, 10.547], [8.732, 1.239, 9.869], [9.336, 8.121, 10.299], [3.231, 1.68, 9.791], [8.059, 7.47, 9.515], [9.747, 3.645, 5.502], [7.304, 3.575, 8.595], [9.928, 2.061, 5.882], [6.002, 6.128, 12.281], [0.318, 8.797, 12.382], [4.35, 5.27, 8.911], [6.373, 3.944, 7.301], [2.353, 8.409, 10.728], [0.784, 9.171, 7.669], [3.167, 4.187, 8.791], [1.958, 5.558, 11.888], [0.866, 4.393, 12.171], [6.188, 0.344, 5.772], [8.029, 0.079, 7.617], [1.421, 7.861, 8.355], [0.134, 3.367, 11.143], [2.064, 2.247, 7.543], [4.922, 0.519, 8.124], [5.951, 1.981, 11.966], [10.311, 8.581, 6.532], [8.949, 4.845, 6.283], [3.718, 6.763, 8.99], [1.937, 6.88, 12.826], [6.484, 4.085, 15.204], [8.532, 4.502, 9.147], [4.6, 0.85, 9.664], [1.906, 10.106, 6.986], [2.13, 1.106, 6.41], [8.81, 1.231, 11.493], [5.07, 1.144, 6.624], [5.334, 5.141, 7.642], [4.536, 9.842, 12.154], [5.561, 8.667, 12.568], [5.728, 1.77, 10.372], [7.951, 5.887, 9.695], [7.746, 10.481, 6.012], [3.649, 1.097, 5.826], [9.071, 6.394, 5.778], [5.244, 4.88, 10.192], [5.426, 3.451, 12.46], [9.815, 1.931, 7.511], [0.899, 1.515, 5.411], [5.13, 0.766, 12.725], [9.45, 4.824, 7.84], [9.256, 0.728, 8.45], [8.181, 7.773, 7.938], [7.981, 8.925, 5.572], [3.461, 4.983, 12.046], [7.538, 1.938, 12.194], [8.751, 1.072, 5.294], [1.89, 8.419, 12.302], [6.738, 7.962, 10.346], [1.089, 3.012, 9.905], [3.449, 1.139, 17.838], [7.055, 9.158, 22.966], [5.4, 7.627, 17.992], [8.805, 6.574, 21.867], [5.302, 1.322, 21.864], [3.692, 4.865, 19.132], [5.303, 6.571, 21.868], [0.178, 8.606, 17.926], [8.755, 7.706, 17.913], [5.061, 7.914, 15.772], [7.061, 4.992, 19.26], [8.781, 9.05, 19.464], [1.802, 10.452, 23.335], [8.835, 6.339, 19.7], [0.058, 5.165, 21.387], [1.682, 6.309, 19.618], [0.054, 9.16, 22.966], [1.803, 6.572, 21.871], [0.05, 10.414, 21.382], [1.754, 1.073, 19.691], [1.82, 3.818, 19.055], [3.552, 10.409, 21.38], [0.054, 3.908, 22.968], [7.055, 2.435, 21.576], [1.801, 2.758, 23.392], [5.39, 6.309, 19.703], [8.75, 2.208, 18.16], [1.173, 8.965, 15.098], [10.271, 4.982, 15.522], [8.805, 8.009, 23.393], [1.991, 3.254, 15.874], [5.303, 10.45, 23.337], [7.035, 10.154, 19.274], [0.055, 7.69, 21.576], [5.28, 1.035, 19.683], [7.087, 3.596, 17.487], [8.802, 10.451, 23.341], [3.527, 10.224, 19.311], [8.805, 1.322, 21.866], [3.554, 9.158, 22.965], [0.11, 10.082, 19.335], [1.803, 8.012, 23.395], [3.476, 9.001, 17.552], [8.134, 7.782, 12.555], [7.056, 10.408, 21.381], [3.553, 7.684, 21.579], [1.914, 9.03, 19.624], [8.758, 1.039, 19.792], [5.059, 1.614, 15.98], [5.3, 2.219, 17.924], [0.053, 2.442, 21.573], [1.645, 2.176, 17.766], [10.418, 1.038, 17.896], [7.054, 7.685, 21.577], [8.8, 5.2, 23.338], [1.99, 7.632, 18.037], [8.808, 3.761, 19.465], [4.211, 5.876, 14.57], [5.304, 2.758, 23.39], [3.55, 5.157, 21.385], [0.039, 4.938, 19.285], [5.424, 3.752, 19.487], [7.051, 5.159, 21.382], [3.553, 2.435, 21.577], [5.302, 5.2, 23.34], [3.552, 3.907, 22.968], [8.805, 2.759, 23.394], [1.801, 1.324, 21.862], [7.112, 1.084, 17.832], [5.304, 8.009, 23.391], [7.054, 3.906, 22.966], [1.803, 5.201, 23.347], [8.675, 3.184, 15.847], [4.249, 3.59, 15.088], [7.055, 8.86, 17.652], [4.054, 3.776, 17.423], [3.563, 10.433, 15.602], [10.348, 3.513, 17.412], [5.258, 9.015, 19.454], [2.051, 2.063, 15.196], [3.701, 6.423, 17.866], [1.49, 6.546, 16.317], [10.115, 6.034, 17.605], [0.354, 5.891, 16.398], [9.398, 8.086, 15.822], [2.906, 1.845, 14.172], [4.635, 6.885, 15.159], [7.056, 6.349, 17.744], [0.053, 8.551, 15.486], [7.342, 3.702, 16.085], [9.802, 3.908, 16.188], [1.609, 0.992, 15.957]]}, "notes_on_the_results": {"known_limit": "Where our DFT code holds a lanthanide's 4f shell in the core, it uses pslibrary's PAW files with an added f projector. That projector was set by agreement with VASP, so a repeat in VASP isn't wholly independent. "}, "run_times": ["melt and quench of 2 cells with the learned potential PET-MAD, 64 runs (164 atoms): 2,184 to 7,458 s each on 4 vCPUs (AMD EPYC, Intel Xeon).", "r²SCAN relaxation in our DFT code, 128 runs (164 atoms): 127 to 865 s each on 16 vCPUs (AMD EPYC, Intel Xeon).", "HSE06 single point in our DFT code, 4 runs (164 atoms): 640 to 742 s each on 16 vCPUs (AMD EPYC, Intel Xeon)."]}